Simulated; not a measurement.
{"material": "amorphous In₂O₃", "defect": "Ru in place of In", "method": "These results are calculated by density functional theory, in the hybrid HSE06 unless a key names another functional. The film is modelled by 6 periodic cells, with no surface, which were chosen from 8 for a low energy and a wide gap. First the learned potential PET-MAD-S 1.6 quenched them from the melt at about 60 K/ps, with springs to keep hot anions from pairing. r²SCAN then aged each by keeping whichever of over 100 local disturbances lowered it, and r²SCAN+rVV10 relaxed it to zero stress. Plain r²SCAN then relaxed its atoms once more. Each site is a random In atom of a cell. The film only relaxes about the defect, and isn't melted or annealed with it, so an impurity that was there during growth may be bonded otherwise. Our plane-wave PAW DFT code relaxed each charge at fixed volume and spin, first in r²SCAN (500 eV) from distorted starts and from the neighbouring charges' structures, and then in HSE06 (450 eV) from the best of those, at the k-point (¼, ¼, ¼), with Γ too for the band edges. Spin–orbit coupling and zero-point motion are left out. Charged cells have Kumagai and Oba's correction, and vertical levels that of Gake et al., both in our own code, with the film's dielectric constants from perturbation theory in r²SCAN, at Γ in one to three of its cells.", "known_error": "In our tests, mostly on vacancies, H and main-group guests in oxides and nitrides, a site's thermodynamic level in HSE06 moved by 0.05 eV in VASP at the same structures (root mean square), by 0.2 in a cell four times as large, and by 0.2 with 60% more starts, which moved a mean of six sites by 0.1. Most hardly moved, and a few by 1 eV or more. Those starts moved HSE06's vertical levels by 0.4 eV, and formation energies in both HSE06 and r²SCAN by 0.2, apart from two sites in Si₃N₄. Where we compared them, HSE06's gaps of such cells lay from about 1.5 eV under measured ones (SiO₂ and AlN) to about 1 over (Nb₂O₅), so whether a level near an edge is in a real film's gap isn't settled.", "check_against_measurements": "In HSE06, eleven vertical levels in amorphous oxides were 0.9 eV from measured absorption, photoemission and detrapping energies (root mean square), which misses our bar of 0.6, though an absorption also has the attraction that these leave out. The error in a change was 1.2 eV, against 2.1 for predicting none. HSE06's thermodynamic levels in two silicate glasses failed against redox potentials in melts: under 80% of pairs were in order, and changes were worse than predicting none. A melt compensates each charge and these cells don't, and the errors follow the defect's charge, by about 1 eV for each unit.", "definitions": "A level is the Fermi level at which two relaxed charges are equal in energy, whatever barrier lies between them. A vertical level keeps the atoms of its first charge, and has no attraction between electron and hole. Each method's edges are its own highest filled and lowest empty levels of the same cell with nothing added. They can be tail states, and they and the film's own traps can lie on the miscoordinated atoms that a fast quench leaves. U is the level at which a charge gains an electron less that at which it loses one. It is given only at sites where every carrier is on or beside the defect, and the spin on the Ru changes in both steps with no bond between anions made or broken, so its mean needn't be the difference of the mean levels. A carrier counts as spread if under about half of it lies in a sphere of 15 atoms' volume. So small a cell can't hold a shallow, hydrogen-like state. A state with no unpaired electron is spin-restricted. Each method has its own state of each charge, which is the lowest that it found, except that one with a spread carrier has to be 0.7 eV lower to count, and one with a carrier trapped elsewhere 0.5 eV. Charges that weren't tried can be lower, as the film itself can trap further carriers. A bond is any contact within 0.45 Å of the covalent radii's sum that no third atom bridges at over 80°. Formation energies have the Fermi level at the method's own valence edge, and exchange atoms with hcp Ru and tetragonal In. They leave out what the glass itself gained, where undoing the defect shows a gain. If the Ru held all the change, its formal valence would be the charge plus 3. An atom's spin or share is that in its Voronoi cell.", "charges_tried": ["+3", "+2", "+1", "0", "−1"], "site": "6 of 6", "place_angstrom": [6.27, 1.98, 7.12], "bonds_of_the_In_that_was_there_in_r2scan": "O at 1.99, O at 2.08, O at 2.13, O at 2.15, O at 2.28 Å", "the_host_cells_atoms_by_number_of_bonds_in_r2scan": {"In": {"4": 2, "5": 14, "6": 26}, "O": {"3": 18, "4": 45}}, "structure_before_relaxing_made_from_the_r2scan_host": {"lattice_angstrom": [[11.259, -0.035, -0.654], [-0.027, 11.028, 0.091], [-0.638, 0.089, 11.024]], "positions_angstrom": {"In1": [0.72, 10.88, 9.2], "In2": [7.15, 8.45, 10.65], "In3": [4.49, 6.58, 10.65], "In4": [0.12, 1.04, 3.7], "In5": [6.17, 4.48, 4.5], "In6": [6.63, -0.08, 4.91], "In7": [7.61, 6.42, 7.94], "In8": [10.41, 7.83, 2.29], "In9": [1.18, 4.99, 9.66], "In10": [8.27, 10.17, 2.39], "In11": [10.81, 8.02, 9.07], "In12": [3.63, 9.6, 10.62], "In13": [7.71, 7.74, 4.87], "In14": [8.23, 2.53, 2.06], "In15": [1.79, 7.67, 4.61], "In16": [1.99, 6.27, 1.59], "In17": [2.97, 4.67, 5.1], "In18": [6.49, 0.82, 10.46], "In19": [0.87, 2.53, 6.79], "In20": [9.32, 2.75, 8.66], "In21": [5.06, 8.12, 2.64], "In22": [4.71, 7.29, 5.83], "In23": [-0.7, 5.95, 6.53], "In24": [1.87, 10.05, 2.02], "In25": [1.62, 2.41, 0.79], "In26": [3.01, 10.61, 6.04], "In27": [4.08, 4.63, 8.11], "In28": [4.63, 3.55, 1.15], "In29": [5.5, 9.62, 8.06], "In30": [9.04, 2.07, 5.19], "In31": [2.17, 7.76, 7.84], "In32": [10.31, 10.77, -0.1], "In33": [6.56, 4.09, 10.12], "In34": [7.63, 5.96, 1.83], "In35": [10.71, 9.65, 5.24], "In36": [3.25, 1.99, 3.69], "In37": [8.71, 10.1, 7.73], "In38": [10.16, 5.12, -0.29], "In39": [0.11, 4.35, 3.65], "In40": [3.28, 1.84, 8.97], "In41": [5.28, 0.47, 1.94], "O42": [10.8, 5.76, 1.65], "O43": [1.98, 3.65, 8.28], "O44": [2.46, 2.71, 5.44], "O45": [6.4, 7.57, 1.16], "O46": [0.03, 9.66, 11.04], "O47": [4.36, 3.42, 9.99], "O48": [8.71, 8.06, 8.79], "O49": [2.01, 0.73, 7.52], "O50": [0.33, 6.61, 8.25], "O51": [1.97, 5.71, 3.6], "O52": [1.72, 1.25, 10.27], "O53": [8.78, 3.69, 0.42], "O54": [10.75, 9.52, 7.48], "O55": [9.86, 0.67, 8.89], "O56": [3.73, 7.26, 1.06], "O57": [8.85, 0.79, 0.81], "O58": [7.88, 0.71, 6.55], "O59": [6.47, 7.98, 6.83], "O60": [3.58, 1.78, 1.6], "O61": [7.17, 2.28, 9.05], "O62": [5.83, 5.66, 8.89], "O63": [2.01, 9.12, 9.42], "O64": [6.0, 6.63, 4.13], "O65": [10.35, 10.03, 3.13], "O66": [0.6, 0.63, 1.64], "O67": [1.29, 2.82, 2.88], "O68": [7.2, 10.22, 9.25], "O69": [0.07, 6.41, 10.91], "O70": [4.99, 0.82, 3.92], "O71": [8.54, 7.45, 2.99], "O72": [7.96, 0.91, 3.56], "O73": [4.39, 3.87, 3.46], "O74": [1.46, 9.16, 6.14], "O75": [-1.11, 3.02, 7.43], "O76": [10.92, 0.86, 5.14], "O77": [4.58, 0.19, 9.49], "O78": [11.7, 4.45, 5.03], "O79": [3.84, 8.84, 7.1], "O80": [8.66, 9.43, 5.66], "O81": [3.89, 9.91, 1.58], "O82": [-0.4, 3.61, 10.58], "O83": [6.63, 9.36, 3.66], "O84": [3.76, 8.4, 4.26], "O85": [5.19, 0.07, 6.49], "O86": [10.0, 2.68, 3.29], "O87": [10.95, 7.44, 4.43], "O88": [6.58, 10.27, 0.96], "O89": [7.65, 4.31, 3.07], "O90": [8.5, 6.41, -0.04], "O91": [9.36, 9.09, 0.81], "O92": [2.63, 6.5, 6.2], "O93": [7.21, 3.11, 5.65], "O94": [1.22, 8.18, 2.58], "O95": [2.67, 4.4, 0.62], "O96": [8.54, 6.17, 6.06], "O97": [4.43, 2.69, 7.41], "O98": [2.13, 0.1, 3.97], "O99": [5.13, 8.39, 9.74], "O100": [6.36, 2.08, 1.05], "O101": [3.0, 6.17, 9.16], "O102": [8.54, 4.75, 8.85], "O103": [4.83, 5.14, 6.11], "O104": [6.05, 4.98, 0.72], "Ru105": [6.27, 1.98, 7.12]}}, "gap_in_hse06_ev": 1.91, "gap_in_r2scan_ev": 0.88, "levels": [{"charges": "+3/+2", "above_valence_edge_in_hse06_ev": 0.7, "below_conduction_edge_in_hse06_ev": 1.21, "above_valence_edge_in_r2scan_ev": 0.22}, {"charges": "+2/+1", "above_valence_edge_in_hse06_ev": 1.32, "below_conduction_edge_in_hse06_ev": 0.59, "above_valence_edge_in_r2scan_ev": 0.71}, {"charges": "+1/0", "above_valence_edge_in_hse06_ev": 2.19, "below_conduction_edge_in_hse06_ev": -0.28, "above_valence_edge_in_r2scan_ev": 1.64, "notes_on_hse06": ["Here it lies above the conduction edge, so charge 0 is at best metastable."]}, {"charges": "0/−1", "above_valence_edge_in_hse06_ev": null, "below_conduction_edge_in_hse06_ev": null, "notes_on_hse06": ["Here there is no value, as a carrier is spread over the cell at charge −1."]}], "vertical_levels": [{"from_charge": "+3", "to_charge": "+2", "above_valence_edge_in_hse06_ev": 1.49, "below_conduction_edge_in_hse06_ev": 0.43}, {"from_charge": "+2", "to_charge": "+3", "above_valence_edge_in_hse06_ev": -0.05, "below_conduction_edge_in_hse06_ev": 1.97, "notes_on_hse06": ["Here it lies within the valence band."]}, {"from_charge": "+2", "to_charge": "+1", "above_valence_edge_in_hse06_ev": 2.37, "below_conduction_edge_in_hse06_ev": -0.46, "notes_on_hse06": ["Here it lies within the conduction band."]}, {"from_charge": "+1", "to_charge": "+2", "above_valence_edge_in_hse06_ev": 0.04, "below_conduction_edge_in_hse06_ev": 1.87}, {"from_charge": "0", "to_charge": "+1", "above_valence_edge_in_hse06_ev": 1.37, "below_conduction_edge_in_hse06_ev": 0.54}], "u_by_charge_in_hse06_ev": {"+2": 0.62, "+1": 0.87}, "states_in_hse06": [{"charge": "+3", "unpaired_electrons": 2, "carriers": "on or beside the defect", "lowest_of_the_charges_tried_at_fermi_levels": "below 0.70 eV", "formation_energy_in_r2scan_ev": 0.49, "correction_included_in_hse06_ev": 1.05, "bonds_of_the_added_Ru": "O at 1.75, O at 1.79, O at 1.83, O at 1.83, O at 2.02 Å", "atoms_with_most_spin": [{"atom": "Ru105", "spin": 1.12}, {"atom": "O97", "spin": 0.48, "from_the_added_atom_angstrom": 1.8, "bonds": "Ru at 1.79, In at 2.25, In at 2.31 Å"}, {"atom": "O93", "spin": 0.11, "from_the_added_atom_angstrom": 1.8, "bonds": "Ru at 1.75, In at 2.25 Å"}], "other_minima": [{"uncorrected_energy_over_this_in_hse06_ev": 0.42, "unpaired_electrons": 0}, {"uncorrected_energy_over_this_in_hse06_ev": 0.5, "unpaired_electrons": 4, "carriers": "some trapped elsewhere in the film"}], "unpaired_electrons_tried_in_either_method": [0, 2, 4], "starts": {"HSE06": 3, "r²SCAN": 16}, "largest_force_ev_per_angstrom": 0.035, "relaxed_positions_of_atoms_that_moved_over_0.15_angstrom": {"In5": [6.02, 4.53, 4.45], "In26": [2.74, 10.66, 6.01], "In30": [9.22, 1.97, 5.13], "O44": [2.61, 2.73, 5.54], "O53": [8.79, 3.51, 0.31], "O58": [8.02, 0.92, 6.57], "O61": [7.09, 2.23, 8.78], "O79": [3.87, 9.14, 6.96], "O80": [8.54, 9.53, 5.72], "O85": [5.59, 0.37, 6.69], "O90": [8.43, 6.26, -0.02], "O93": [6.94, 3.06, 5.88], "O97": [4.77, 2.66, 7.46]}}, {"charge": "+2", "unpaired_electrons": 1, "carriers": "on or beside the defect", "lowest_of_the_charges_tried_at_fermi_levels": "above 0.70 eV and below 1.32 eV", "formation_energy_in_r2scan_ev": 0.72, "correction_included_in_hse06_ev": 0.47, "bonds_of_the_added_Ru": "O at 1.81, O at 1.84, O at 1.86, O at 1.86, O at 2.04 Å", "atoms_with_most_spin": [{"atom": "Ru105", "spin": 0.6}, {"atom": "O97", "spin": 0.24, "from_the_added_atom_angstrom": 1.9, "bonds": "Ru at 1.86, In at 2.15, In at 2.21 Å"}], "other_minima": [{"uncorrected_energy_over_this_in_hse06_ev": 0.11, "unpaired_electrons": 3}], "unpaired_electrons_tried_in_either_method": [1, 3], "starts": {"HSE06": 3, "r²SCAN": 17}, "largest_force_ev_per_angstrom": 0.01, "relaxed_positions_of_atoms_that_moved_over_0.15_angstrom": {"In26": [2.78, 10.66, 6.01], "O53": [8.79, 3.54, 0.33], "O58": [8.03, 0.87, 6.57], "O61": [7.09, 2.22, 8.84], "O79": [3.88, 9.1, 6.97], "O85": [5.54, 0.35, 6.68], "O93": [6.98, 2.96, 5.79], "O97": [4.72, 2.68, 7.5]}}, {"charge": "+1", "unpaired_electrons": 4, "carriers": "on or beside the defect", "lowest_of_the_charges_tried_at_fermi_levels": "above 1.32 eV", "formation_energy_in_r2scan_ev": 1.42, "correction_included_in_hse06_ev": 0.14, "bonds_of_the_added_Ru": "O at 1.81, O at 1.95, O at 1.98, O at 2.09, O at 2.19 Å", "atoms_with_most_spin": [{"atom": "Ru105", "spin": 2.79}, {"atom": "O97", "spin": 0.38, "from_the_added_atom_angstrom": 1.8, "bonds": "Ru at 1.81, In at 2.20, In at 2.27 Å"}, {"atom": "O93", "spin": 0.29, "from_the_added_atom_angstrom": 2.0, "bonds": "Ru at 1.95, In at 2.12, In at 2.28 Å"}, {"atom": "O61", "spin": 0.16, "from_the_added_atom_angstrom": 2.2, "bonds": "In at 2.14, In at 2.18, Ru at 2.19, In at 2.25 Å"}], "other_minima": [{"uncorrected_energy_over_this_in_hse06_ev": 0.21, "unpaired_electrons": 2}, {"uncorrected_energy_over_this_in_hse06_ev": 0.28, "unpaired_electrons": 0}], "unpaired_electrons_tried_in_either_method": [0, 2, 4], "starts": {"HSE06": 5, "r²SCAN": 15}, "largest_force_ev_per_angstrom": 0.036, "relaxed_positions_of_atoms_that_moved_over_0.15_angstrom": {"O53": [8.7, 3.83, 0.52], "O71": [8.59, 7.2, 3.04], "O93": [7.13, 3.11, 5.8], "O97": [4.73, 2.65, 7.42]}}, {"charge": "0", "unpaired_electrons": 3, "carriers": "on or beside the defect", "formation_energy_in_r2scan_ev": 3.06, "bonds_of_the_added_Ru": "O at 1.87, O at 1.99, O at 2.04, O at 2.18, O at 2.31 Å", "atoms_with_most_spin": [{"atom": "Ru105", "spin": 2.31}, {"atom": "O97", "spin": 0.21, "from_the_added_atom_angstrom": 1.9, "bonds": "Ru at 1.87, In at 2.12, In at 2.17 Å"}, {"atom": "O93", "spin": 0.17, "from_the_added_atom_angstrom": 2.0, "bonds": "Ru at 1.99, In at 2.10, In at 2.19 Å"}, {"atom": "O61", "spin": 0.11, "from_the_added_atom_angstrom": 2.3, "bonds": "In at 2.10, In at 2.15, In at 2.21, Ru at 2.31 Å"}], "other_minima": [{"uncorrected_energy_over_this_in_hse06_ev": 0.42, "unpaired_electrons": 5, "carriers": "some away from the defect"}, {"uncorrected_energy_over_this_in_hse06_ev": 0.59, "unpaired_electrons": 1, "carriers": "some spread over the cell"}], "unpaired_electrons_tried_in_either_method": [1, 3, 5], "starts": {"HSE06": 3, "r²SCAN": 11}, "largest_force_ev_per_angstrom": 0.031, "relaxed_positions_of_atoms_that_moved_over_0.15_angstrom": {"O53": [8.69, 3.87, 0.53], "O71": [8.59, 7.23, 3.03], "O97": [4.6, 2.67, 7.44], "Ru105": [6.24, 1.89, 7.0]}}, {"charge": "−1", "unpaired_electrons": 2, "carriers": "some spread over the cell", "bonds_of_the_added_Ru": "O at 1.87, O at 1.99, O at 2.04, O at 2.17, O at 2.30 Å", "atoms_with_most_spin": [{"atom": "Ru105", "spin": 2.3}, {"atom": "O97", "spin": 0.2, "from_the_added_atom_angstrom": 1.9, "bonds": "Ru at 1.87, In at 2.12, In at 2.17 Å"}, {"atom": "O93", "spin": 0.17, "from_the_added_atom_angstrom": 2.0, "bonds": "Ru at 1.99, In at 2.10, In at 2.19 Å"}, {"atom": "O61", "spin": 0.1, "from_the_added_atom_angstrom": 2.3, "bonds": "In at 2.11, In at 2.15, In at 2.22, Ru at 2.30 Å"}], "other_minima": [{"uncorrected_energy_over_this_in_hse06_ev": 0.0, "unpaired_electrons": 4}, {"uncorrected_energy_over_this_in_hse06_ev": 0.09, "unpaired_electrons": 2}, {"uncorrected_energy_over_this_in_hse06_ev": 0.6, "unpaired_electrons": 0}], "unpaired_electrons_tried_in_either_method": [0, 2, 4], "starts": {"HSE06": 7, "r²SCAN": 14}, "largest_force_ev_per_angstrom": 0.034, "relaxed_positions_of_atoms_that_moved_over_0.15_angstrom": {"O53": [8.69, 3.86, 0.52], "O71": [8.59, 7.24, 3.04], "O97": [4.6, 2.67, 7.45]}}]}